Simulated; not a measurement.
{"formula": "CaMgGe", "space_group": "Pnma", "property": "refractive index and optical absorption", "method": {"name": "r²SCAN by independent particles, moved to HSE06's gap, without excitons, local fields, phonons or spin–orbit coupling", "program": "dft", "known_error": "In our tests on 54 crystals with direct gaps over 1.2 eV, it missed the refractive index measured below the gap by 3% on average, while Abbe numbers were about a quarter too high, and absorption near the edge was often only half the measured."}, "caution": "The crystal's structure or ground state is in some doubt; see the notes after the results.", "values": {"refractive_index_at_long_wavelengths": 3.98, "electronic_permittivity": 15.8, "refractive_index_at_589_nm": 5.31, "refractive_index_at_589_nm_by_polarisation": {"along a": 5.79, "along b": 4.64, "along c": 5.52}, "birefringence_at_long_wavelengths": 0.224, "birefringence_at_589_nm": 1.149, "abbe_number": null, "onset_of_direct_absorption_at_1_per_μm_eV": 1.09, "onset_above_band_gap_eV": 0.8, "onset_of_direct_absorption_at_10_per_μm_eV": 1.6, "direct_absorption_at_589_nm_per_μm": 59, "efficiency_of_an_ideal_solar_cell_0.5_μm_thick_by_direct_absorption_percent": 3.1}, "structure": {"cell": {"a": 7.5, "b": 4.439, "c": 8.332}, "sites": [["Ca", "4c", 0.0198, 0.25, 0.1804], ["Mg", "4c", 0.1425, 0.25, 0.5632], ["Ge", "4c", 0.2691, 0.25, 0.8854]], "relaxed_in": "r²SCAN", "starting_structure": "a calculated one from the Materials Project"}, "ground_state": {"method": "r²SCAN", "program": "dft", "energy_above_hull_meV_per_atom": 0, "magnetic_order": "none"}, "notes_on_the_results": {"notes": ["Every transition is moved up by 0.11 eV, which makes the least direct gap 0.39 eV, as in HSE06. The band gap in HSE06 is 0.30 eV, and without phonons nothing is absorbed between the two.", "The transition across r²SCAN's least direct gap, at Γ, is forbidden or nearly so: its Kane energy 2|p|²/m is under 0.01 eV. The first transition at that point whose mean Kane energy is 1 eV or more lies 1.10 eV higher.", "Direct absorption that is under 1 per μm, but can still matter in a thick piece, begins at the least direct gap of 0.39 eV.", "Some polarisation reaches 1 per μm at 0.89 eV, and at 1.25 eV all of them do, a spread of 0.35 eV. By axis, it is first reached at 1.25 eV along a, 0.89 eV along b and 1.17 eV along c.", "Up to 7 eV, the mean ε₂, smoothed, has a peak of 32 at 2.6 eV.", "Light of 589 nm lies above the direct gap, so the index there is the real part of a complex one, which we haven't tested and which can change fast with the wavelength. The mean index doesn't rise from 656 nm to 486, where it is 5.60 and 4.81, so it has no Abbe number.", "Sunlight (AM1.5G) offers 69.0 mA/cm² above the band gap of 0.30 eV, of which a film 500 nm thick on a mirror, with no reflection at its front, absorbs 48.3. With only the radiative loss of a perfect absorber with that gap, a film's efficiency would be 3.1%.", "The onsets share the error of HSE06's gap. In our tests on 27 semiconductors to which it gave under 1 eV, HSE06 missed the measured gap by 0.2 eV on average.", "The remaining notes are on the crystal's structure and ground state.", "Learned potentials relaxed some other structures of this formula and put them higher, and DFT didn't calculate them, so one may still be lower.", "In r²SCAN, a gap as narrow as this crystal's is often half the real one, or less."]}, "run_times": {"this_property": ["HSE06 single point with band energies, 2 runs (12 atoms, 54 k-points, bands at 4 k-points): 59 s to 2.1 min each on 16 vCPUs (AMD EPYC).", "r²SCAN single point with independent-particle optics, 2 runs (12 atoms, 128 k-points): 34 s (1 k-point for the optics, 36 empty bands) and 9.7 min (72 empty bands) on 4 vCPUs.", "Together these used 90 vCPU-minutes."]}}